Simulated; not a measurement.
{"formula": "Al4Sb3As", "space_group": "P-43m", "property": "a dopant's or impurity's charge states, levels and formation energy", "of": {"defect": "Er on Al's site"}, "series": ["Guests on Al's site in Al4Sb3As (P-43m)", "Er on Al's site in different crystals"], "results": {"r²SCAN+rVV10": {"method": {"name": "r²SCAN+rVV10 supercell at one k-point, searched from several starting structures in PBEsol, corrected for its size, and set against HSE06's band edges, with the energies of the states that are stable or nearly so from a larger supercell of 96 atoms at four k-points, with the 4f electrons of Er held in the core, as many as Er³⁺ has", "program": "VASP 6.6.1 for the supercells and the alignment of the band edges, and our DFT code for the host's permittivities, gap in HSE06 and competing phases, with our own scripts for the search, the relaxations and the size correction", "known_error": "As it's run here, against 16 measured levels of s and p elements on a site (12 in Si or Ge), this method was 0.09 eV off on average, or 7% of the gap (34% at worst), where guessing mid-gap is 31% off. That passed our mark. It gave no value for 2 more. The tests of the method as it's run here weren't blind: the calculation, and our rules for which values count, were refined after results on those cases had been seen, though nothing was fitted to them. Any level at which the 4f shell of Er gains or loses an electron is missing, and so is any charge that needs one. Formation energies were checked only for 8 interstitial 3d metals in Si, and were 0.43 eV (16%) from measured ones on average, and mostly too low.", "formation_energies": "They are VASP's, all raised by 0.02 eV, which is our DFT code's difference from it on single points at a charge of 0, each with its own elements. That is because VASP's PAW files here are lighter."}, "values": {"host_band_gap_in_HSE06_eV": 1.42, "stable_charges": [0], "transition_levels": [], "formation_energy_with_fermi_level_at_valence_band_top_eV": {"+1": 2.27, "0": 2.04, "-1": 3.98}, "formation_energy_with_fermi_level_in_mid_gap_eV": 2.04, "growth_for_these_energies": {"favours_the_defect": "most", "chemical_potentials_from_elements_at_0_K_eV": {"Er": -2.35, "Al": 0.0}, "in_equilibrium_with": ["the phases into which the crystal would decompose, in its place", "solid AlAs from the Materials Project", "solid ErAs from the Materials Project"]}}, "bader_charges": {"method": "Bader's partition of r²SCAN+rVV10's density in our DFT code, on VASP's structures and spins, in units of e. They are usually much smaller than formal charges.", "by_the_cell's_charge": {"0": {"guest": 1.65, "atom_that_it_replaces": 1.91, "nearest_neighbours": [{"element": "Sb", "count": 3, "mean_charge": -1.81, "in_the_perfect_crystal": -1.87}, {"element": "As", "count": 1, "mean_charge": -2.01, "in_the_perfect_crystal": -2.03}]}}}, "second_code": {"method": "Our DFT code repeated the stable states in r²SCAN+rVV10 as single points on VASP's structures and spins, with its own PAW files and its own energies of the elements. It then searched each for a lower electronic state, with the spin free and the atoms held. The structures, the band edges, any change in a larger supercell and any hydrogen-like estimate are taken from the first calculation, so those aren't checked.", "formation_energy_from_the_elements_in_mid_gap": {"VASP_eV": -0.33, "dft_eV": -0.31, "difference_as_percent": 6.9}, "search_by_charge": {"0": "It found no state more than 0.05 eV lower."}}}, "HSE06": {"method": {"name": "HSE06 supercell at one k-point, with the atoms relaxed from where r²SCAN+rVV10 left them after a search in PBEsol, and corrected for its size, with r²SCAN+rVV10's changes of energy in a larger supercell of 96 atoms at four k-points, with the 4f electrons of Er held in the core, as many as Er³⁺ has", "program": "Our DFT code, after the semilocal runs in VASP 6.6.1, with our own scripts for the search, the relaxations and the size correction", "known_error": "As it's run here, against 18 measured levels of s and p elements on a site (13 in Si or Ge), this method was 0.08 eV off on average, or 9% of the gap (36% at worst), and mostly too high, where guessing mid-gap is 32% off. That passed our mark. The tests of the method as it's run here weren't blind: the calculation, and our rules for which values count, were refined after results on those cases had been seen, though nothing was fitted to them. Any level at which the 4f shell of Er gains or loses an electron is missing, and so is any charge that needs one."}, "values": {"host_band_gap_eV": 1.42, "stable_charges": [0], "transition_levels": []}}, "DD-RSH-CAM": {"method": {"name": "DD-RSH-CAM supercell at one k-point, with the atoms relaxed from where r²SCAN+rVV10 left them after a search in PBEsol, and corrected for its size, with r²SCAN+rVV10's changes of energy in a larger supercell of 96 atoms at four k-points, with the 4f electrons of Er held in the core, as many as Er³⁺ has", "program": "Our DFT code, after the semilocal runs in VASP 6.6.1, with our own scripts for the search, the relaxations and the size correction", "known_error": "As it's run here, against 16 measured levels of s and p elements on a site (13 in Si or Ge), this method was 0.10 eV off on average, or 10% of the gap (42% at worst), and mostly too high, where guessing mid-gap is 31% off. That passed our mark. It gave no value for 2 more. The tests of the method as it's run here weren't blind: the calculation, and our rules for which values count, were refined after results on those cases had been seen, though nothing was fitted to them. Any level at which the 4f shell of Er gains or loses an electron is missing, and so is any charge that needs one."}, "values": {"host_band_gap_eV": 1.47, "stable_charges": [0], "transition_levels": []}}}, "agreement": "The functionals r²SCAN+rVV10, HSE06 and DD-RSH-CAM agree that this defect stays neutral, with no donor or acceptor level. These results aren't independent: the hybrids start from r²SCAN+rVV10's structures and spins, or from each other's, and try no other charge, and r²SCAN+rVV10 takes HSE06's band edges.", "formation_energy_from_the_elements_in_mid_gap": {"about": "The guest comes from its element at 0 K, and any atom that it replaces returns to its own, so no compound limits their chemical potentials. The Fermi level is in the middle of HSE06's gap, and each method has its own lowest charge there. The elements have r²SCAN's structures and magnetic orders in each method, but for weak moments and moves worth under 0.05 eV, and any change that r²SCAN found in a larger supercell is added in each. Unless it's noted otherwise, the r²SCAN and rev-vdW-DF2 values are VASP's, shifted by our DFT code's difference from it on single points in r²SCAN. The HSE06 value comes from the same code and supercells as its levels, with no dispersion forces. The rev-vdW-DF2 value comes from single points in VASP on r²SCAN's structures and spins, at each charge within 0.5 eV of the lowest in r²SCAN. HSE06's and rev-vdW-DF2's formation energies haven't been checked against measurements. The 4f electrons of Er are held in the core, in the metal too, which may move all these values alike by some tenths of an eV.", "r²SCAN+rVV10": {"program": "VASP, shifted towards our DFT code", "charge": 0, "energy_eV": -0.31}, "HSE06": {"program": "our DFT code", "charge": 0, "energy_eV": -0.23, "by_charge_with_fermi_level_at_valence_band_top_eV": {"0": -0.23}}, "rev-vdW-DF2": {"program": "VASP, shifted towards our DFT code", "charge": 0, "energy_eV": 0.08}, "agreement": {"on_the_sign": "too near zero to tell", "spread_eV": 0.39, "spread_as_percent_of_the_mean_size": 189}}, "explaining_quantities": {"about": "These are for the first supercell, and the charges that came out stable, except those whose energy is only an estimate. Each functional relaxes from the last one's structure, and stops once it's predicted to gain under 8 meV more (16 in r²SCAN, after its first step), so distances may be a few hundredths of an Å off its own minimum, or still the last one's. One k-point can split bonds that should be equal, by as much as 6% for a soft centre in a narrow gap, and so a splitting of that size doesn't show a real distortion. A guest's move off its site may be false too. Orbitals are Kohn–Sham ones at the supercell's one k-point, which misses the band edges, and count from that functional's own valence-band top with no correction for the cell's charge, so they aren't transition levels. The nearest atoms needn't all be bonded.", "host_band_edges_on_r²SCAN+rVV10's_structure_with_the_mean_potentials_aligned": {"r²SCAN+rVV10": {"valence_band_top_eV": 0.0, "conduction_band_bottom_eV": 1.13}, "HSE06": {"valence_band_top_eV": -0.26, "conduction_band_bottom_eV": 1.17}}, "host_static_permittivity_in_r²SCAN_principal_values": [11.3, 11.3, 11.3], "r²SCAN+rVV10": {"moments_and_shares": "within VASP's atomic spheres", "nearest_atoms_of_the_replaced_atom_Å": {"As": [2.51], "Sb": [2.65, 2.65, 2.65]}, "by_charge": {"0": {"no_atom_moved_in_this_functional": true, "nearest_atoms_Å": {"As": [2.72], "Sb": [2.89, 2.89, 2.89]}, "guest_off_its_site_Å": 0.22, "largest_move_of_a_host_atom_Å": 0.43, "the_cell's_moment_μB": 0, "highest_filled_orbital": {"eV": -0.45, "percent_on_the_guest": 14}, "lowest_empty_orbital": {"eV": 1.58, "percent_on_the_guest": 24}}}}, "HSE06": {"moments_and_shares": "Hirshfeld's and Voronoi's, in our DFT code", "nearest_atoms_of_the_replaced_atom_Å": {"As": [2.51], "Sb": [2.65, 2.65, 2.65]}, "by_charge": {"0": {"nearest_atoms_Å": {"As": [2.75], "Sb": [2.92, 2.93, 2.93]}, "guest_off_its_site_Å": 0.2, "largest_move_of_a_host_atom_Å": 0.43, "the_cell's_moment_μB": 0, "highest_filled_orbital": {"eV": -0.49, "percent_on_the_guest": 5}, "lowest_empty_orbital": {"eV": 1.93, "percent_on_the_guest": 8}}}}, "DD-RSH-CAM": {"moments_and_shares": "Hirshfeld's and Voronoi's, in our DFT code", "nearest_atoms_of_the_replaced_atom_Å": {"As": [2.51], "Sb": [2.65, 2.65, 2.65]}, "by_charge": {"0": {"nearest_atoms_Å": {"As": [2.75], "Sb": [2.91, 2.92, 2.92]}, "guest_off_its_site_Å": 0.19, "largest_move_of_a_host_atom_Å": 0.43, "the_cell's_moment_μB": 0, "highest_filled_orbital": {"eV": -0.49, "percent_on_the_guest": 5}, "lowest_empty_orbital": {"eV": 1.97, "percent_on_the_guest": 8}}}}}, "structure": {"host": {"relaxed_in": "r²SCAN+rVV10", "relaxed_by": "our DFT code", "cell": {"a": 6.035}, "sites": [["Al", "4e", 0.2401, 0.2401, 0.2401], ["Sb", "3c", 0, 0.5, 0.5], ["As", "1a", 0, 0, 0]], "starting_structure": "an ordered model of a disordered alloy, made by putting other elements into a structure from the Materials Project or the Crystallography Open Database and relaxing it with the learned potential PET-OMat"}, "defect_in_r²SCAN+rVV10": {"supercell_vectors_Å": [[-6.035, -6.035, 6.035], [-6.035, 6.035, 6.035], [-6.035, 0.0, -12.07]], "the_16_nearest_atoms_from_the_guest_by_charge_Å": {"0": [["As", -1.62, -1.54, -1.55], ["Sb", 1.77, -1.36, 1.84], ["Sb", 1.77, 1.85, -1.34], ["Sb", -1.35, 1.83, 1.79], ["Al", 0.06, -2.83, -2.84], ["Al", -2.89, 0.13, -2.84], ["Al", -2.9, -2.83, 0.12], ["Al", 3.25, -2.76, 0.15], ["Al", 3.25, 0.18, -2.75], ["Al", 0.08, -2.77, 3.3], ["Al", -2.82, 0.19, 3.26], ["Al", 0.1, 3.32, -2.77], ["Al", -2.81, 3.31, 0.16], ["Al", 3.28, 0.17, 3.34], ["Al", 3.29, 3.37, 0.15], ["Al", 0.11, 3.35, 3.34]]}}}, "notes": {"on all the methods": ["Charges from +2 to −4 were calculated, in a supercell of 48 atoms whose images lie 10.5 Å apart. There, at one mean-value k-point, away from Γ, VASP relaxed 55 defect structures with PBEsol, and then, with r²SCAN+rVV10, the best at each charge that the defect held. A relaxation stops, often at its first step in the second functional, once it is predicted to gain under 4 meV more in the first or 8 meV in the second (16 after its first step), and that gain is counted. One that runs out of steps may have up to 50 meV left. The size correction (after Kumagai and Oba) uses a static permittivity of 11.3. Of the structures in PBEsol, 16 began from random distortions, at charges of +1 and 0, and four of these came to no usable end. Where PBEsol left other forms near the best there, the lowest few were relaxed in r²SCAN+rVV10 too. Last, six in PBEsol began from the best structure of a nearby charge. That stage found no clearly lower state that is counted.", "The 4f electrons of Er are held in the core, so any band edge, level or trapping that they would bring is left out.", "An electron that might trap itself beside it wasn't sought.", "Only the nearest neighbours are listed, so longer bonds may be left out.", "Every value leaves out spin–orbit coupling, which in r²SCAN+rVV10 narrows the host's gap by 0.18 eV (16%).", "The host was relaxed with its symmetry kept. On a coarser k-mesh that both codes took, VASP's gap with the supercell's PAW files differs from our DFT code's in HSE06 by +0.018 eV (+1.3%), and in DD-RSH-CAM by +0.088 eV (+6.0%). The conduction-band bottom is set by our DFT code's gap, so depths below it from VASP's cells would change by as much against VASP's own.", "DD-RSH-CAM's share of exact exchange comes from the electronic permittivity in r²SCAN, and wasn't made self-consistent. Fitted to the screening in the random-phase approximation on r²SCAN's bands, its inverse range is 1.16 Å⁻¹.", "The search can still miss a lower structure. In 91 settled defects of a random sample, twelve further random starting structures at each charge that they held lowered the least energy at some Fermi level by over 0.1 eV in 11, in r²SCAN's first supercell. The median of those falls was 0.4 eV (17% of the gap), and the largest 1.9 eV. Counting unstable charges too, 27 of 424 states fell by over 0.1 eV. This record's values include no such further random structures.", "To scale any error here, 0.1 eV is 7% of this crystal's gap in HSE06. The tests and other runs of ours that the methods' notes cite mostly used earlier builds of the programs."], "on r²SCAN+rVV10": ["Aligned by the mean electrostatic potential, HSE06's valence-band top lies 0.26 eV below r²SCAN+rVV10's, and its conduction-band bottom 0.04 eV above r²SCAN+rVV10's, whose gap is 1.13 eV with the supercell's settings. Unless it is said below, a deep level stays put while those edges move, so its depth changes by that edge's shift.", "With r²SCAN+rVV10, VASP also relaxed the states that are stable or nearly so in a larger supercell, of 96 atoms whose images lie 14.8 Å apart, and corrected them likewise. That changed their energies by −0.03 eV at 0. In that cell they and the perfect crystal were last relaxed with four k-points in place of one, which by itself changed their energies by up to 0.04 eV. One more state was run in that cell, but at a charge of +1, a carrier that was held in the first cell didn't stay localised there by our test, which can be too strict, so its energy is less sure. The results include those changes, while the structures are the first cell's. Any other charge takes the change of the nearest one that was repeated. Counting from the valence-band top, the first cell alone gave no level in the gap.", "The defect is neutral at every Fermi level, with no level in the gap. No positive state was found to be stable in the gap (though the crossing (+1/0) lies only 0.24 eV inside the valence band).", "At a charge of 0, it has 1 As at 2.72 Å and 3 Sb at 2.89 Å, where Al had 1 As at 2.51 Å and 3 Sb at 2.65 Å.", "These energies put the crystal 26 meV per atom above its competing phases of other formulas, which is within the functional's error, so it is taken as level with them, which narrows the chemical potentials' range or fixes them.", "These numbers aren't settled, and are only for information. With the Fermi level at the valence-band top, the formation energy came out at 3.21 eV at a charge of +2.", "With the Fermi level at the valence-band top, the formation energy is 6.14 eV at a charge of −2, 8.48 eV at −3 and 11.11 eV at −4. By these runs those charges are never stable, and in a larger cell the defect may not keep them.", "At a charge of −1, where it isn't stable, the last carriers may be the band's own, which only so small a cell holds near the defect.", "The chemical potentials rest on energies at 0 K in r²SCAN+rVV10, by our DFT code, of the elements, the host and any competing phases, each relaxed within its symmetry and searched for lower magnetic states in small cells. Those phases were picked from lists of known and predicted crystals by earlier calculations and learned potentials' estimates, so one may have been missed. Unmeasured cells that seem to be only the host with a little of the guest weren't counted.", "The formation energy depends only on the difference between the two chemical potentials, and other pairs may give the same.", "In our DFT code's runs too the 4f electrons of Er were held in the core, which can put a potential that is counted from the metal some tenths of an eV off."], "on HSE06": ["Our DFT code then relaxed the perfect cell and seven of the defect's structures in HSE06, on the same lattice but without dispersion forces. The perfect cell's atoms moved by up to 0.01 Å, which gained 0.00 eV, and the defect's structures were given the same moves beforehand. The valence-band top and the gap of 1.42 eV are HSE06's by our DFT code for the crystal's own cell, whose atoms were relaxed likewise, but on a k-mesh and with its symmetry kept. That hardly changed the gap.", "At each structure's end our DFT code searched for a lower electronic state, with the net spin free. The atoms were held in that search, so it can miss a state that is lower only once they have moved. For the states that count it found none more than 0.03 eV lower.", "With r²SCAN+rVV10, VASP also relaxed the states that are stable or nearly so in a larger supercell, of 96 atoms whose images lie 14.8 Å apart, and corrected them likewise. That changed their energies by −0.03 eV at 0. In that cell they and the perfect crystal were last relaxed with four k-points in place of one, which by itself changed their energies by up to 0.04 eV. One more state was run in that cell, but at a charge of +1, a carrier that was held in the first cell didn't stay localised there by our test, which can be too strict, so its energy is less sure. HSE06 wasn't run in that cell, and its energies at those charges are given the same changes. Any other charge takes the change of the nearest one that was repeated.", "The defect is neutral at every Fermi level, with no level found in the gap. No positive state was found to be stable in the gap (though the crossing (+1/0) lies only 0.40 eV inside the valence band). No negative state was found to be stable in the gap (though the crossing (0/−1) lies only 0.48 eV inside the conduction band).", "Counting from the valence-band top, the study from r²SCAN+rVV10's energies, in the same gap, has no level in the gap.", "At a charge of 0, it has 1 As at 2.75 Å and 3 Sb at 2.93 Å, where Al had 1 As at 2.52 Å and 3 Sb at 2.65 Å.", "The defect's own relaxation in HSE06 gained 0.14 eV at +2, 0.01 eV at +1, 0.01 eV at 0, 0.01 eV at −1, 0.01 eV at −2, 0.01 eV at −3 and 0.01 eV at −4."], "on DD-RSH-CAM": ["Our DFT code then relaxed the perfect cell and seven of the defect's structures in DD-RSH-CAM, on the same lattice but without dispersion forces. The perfect cell's atoms hardly moved. The valence-band top and the gap of 1.47 eV are DD-RSH-CAM's by our DFT code for the crystal's own cell, whose atoms were relaxed likewise, but on a k-mesh and with its symmetry kept. That hardly changed the gap. DD-RSH-CAM's share of exact exchange falls from 100% at short range to 10% at long range, which is the inverse of the crystal's electronic permittivity, and is half way between at 0.4 Å.", "At each structure's end our DFT code searched for a lower electronic state, with the net spin free. The atoms were held in that search, so it can miss a state that is lower only once they have moved. For the states that count it found none more than 0.03 eV lower.", "With r²SCAN+rVV10, VASP also relaxed the states that are stable or nearly so in a larger supercell, of 96 atoms whose images lie 14.8 Å apart, and corrected them likewise. That changed their energies by −0.03 eV at 0. In that cell they and the perfect crystal were last relaxed with four k-points in place of one, which by itself changed their energies by up to 0.04 eV. One more state was run in that cell, but at a charge of +1, a carrier that was held in the first cell didn't stay localised there by our test, which can be too strict, so its energy is less sure. DD-RSH-CAM wasn't run in that cell, and its energies at those charges are given the same changes. Any other charge takes the change of the nearest one that was repeated.", "The defect is neutral at every Fermi level, with no level found in the gap. No positive state was found to be stable in the gap (though the crossing (+1/0) lies only 0.31 eV inside the valence band). No negative state was found to be stable in the gap (though the crossing (0/−1) lies only 0.40 eV inside the conduction band).", "Counting from the valence-band top, the study from r²SCAN+rVV10's energies, in HSE06's gap of 1.4 eV, has no level in the gap.", "At a charge of 0, it has 1 As at 2.75 Å and 3 Sb at 2.92 Å, where Al had 1 As at 2.51 Å and 3 Sb at 2.65 Å.", "The defect's own relaxation in DD-RSH-CAM gained 0.04 eV at +2, 0.01 eV at +1, 0.01 eV at 0, 0.02 eV at −1, 0.01 eV at −2, 0.01 eV at −3 and 0.01 eV at −4."]}, "run_times": ["HSE06 single point, with a search for lower states, in our DFT code (48 atoms): 414 s on 8 vCPUs (Intel Xeon).", "HSE06 relaxation, with a search for lower states, in our DFT code, 9 runs (48 atoms): 107 to 813 s each on 8 vCPUs (AMD EPYC, Intel Xeon).", "HSE06 band edges of the host in our DFT code, 2 runs (8 atoms): 12 to 50 s each on 16 vCPUs (AMD EPYC, Intel Xeon).", "HSE06 relaxation of the host's own cell in our DFT code (8 atoms): 12 s on 8 vCPUs (Intel Xeon).", "DD-RSH-CAM single point, with a search for lower states, in our DFT code (48 atoms): 237 s on 8 vCPUs (AMD EPYC).", "DD-RSH-CAM relaxation, with a search for lower states, in our DFT code, 8 runs (48 atoms): 327 to 1,517 s each on 8 vCPUs (AMD EPYC, Intel Xeon).", "DD-RSH-CAM band edges of the host in our DFT code, 2 runs (8 atoms): 119 to 133 s each on 16 vCPUs (Intel Xeon).", "DD-RSH-CAM relaxation of the host's own cell in our DFT code (8 atoms): 22 s on 8 vCPUs (Intel Xeon).", "HSE06 single point of a reference in our DFT code, 2 runs (1 to 2 atoms): 11 to 21 s each on 8 vCPUs (AMD EPYC).", "r²SCAN+rVV10 single point, with a search for lower states, in our DFT code, 2 runs (48 atoms): 71 to 116 s each on 8 vCPUs (Intel Xeon).", "r²SCAN+rVV10 single point of a reference in our DFT code, 2 runs (1 to 2 atoms): 3 to 5 s each on 8 vCPUs (AMD EPYC)."]}